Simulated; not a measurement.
{"formula": "BaPd4B", "space_group": "P6/mmm", "property": "orbital make-up of the electronic states", "method": {"name": "r²SCAN, with Löwdin's projections of the states", "program": "our DFT code", "known_error": "In our tests on 61 crystals, our DFT code and VASP agreed within 0.05 eV on a centre and 1 point on a share nine times in ten, but another choice of orbitals often changes a share by 10 to 60% of itself, and typically moves a centre by 0.1 eV, or by 0.3 for an early metal's d and 0.7 for a metal's p."}, "notes": ["Our DFT code projects the states on free atoms' orbitals, made orthogonal by Löwdin's method, and our own script averages over energy, so counts and shares are approximate.", "A shell's centre is the mean energy of the middle 80% of its filled states, over all its element's atoms, and its marks are the means around their 10% and 90% points. Its count includes its share of the bonds, so a formally empty shell has one too.", "Energies are from the Fermi level, and states are counted down to −12 eV, or −17 for Ba 5p and B 2p. A shell may have gaps between its marks, so its centre is a mean and needn't be a level. Weight in a distant band can pull a mark far out, and the centre too.", "Densities of states are of both spins, and are converged to about 5%, except beside narrow peaks and in dips. Those at the Fermi level are averaged over about 0.1 eV, so beside a steep edge they take in its tail.", "The rest of the states lies in shells that aren't named, such as most elements' outer s, or in no orbital, as between the atoms. Most metals' empty p shells aren't projected on, so their neighbours' counts and shares take in part of that weight.", "The empty d shell of Ba is projected on for the shares, and not for the counts.", "The d shell of Ba is wide enough to take in part of the neighbours' states, so its weight at the Fermi level can be too high.", "These states are calculated without spin–orbit coupling, which would split Ba 5p."], "caution": "The crystal's structure or ground state is in some doubt; see the notes after the results.", "values": {"filled_shells": {"Ba 5p": {"electrons_per_atom": 5.9, "centre_eV": -13.21, "lower_mark_eV": -13.6, "upper_mark_eV": -11.4}, "Pd 4d": {"electrons_per_atom": 9.3, "centre_eV": -2.82, "lower_mark_eV": -4.9, "upper_mark_eV": -1.1}, "B 2p": {"electrons_per_atom": 2.4, "centre_eV": -4.25, "lower_mark_eV": -6.1, "upper_mark_eV": -0.7}}, "states_at_the_fermi_level_per_eV_per_atom": 0.26, "mean_states_per_eV_per_atom_in_ranges_from_the_fermi_level": {"−1.5 to 0 eV": 0.91, "−0.3 to 0 eV": 0.36, "0 to 0.3 eV": 0.2, "0 to 1.5 eV": 0.32}, "shares_at_the_fermi_level_percent": {"Pd 4d": 41, "B 2p": 19, "Ba 5d": 13, "the rest": 27}, "states_at_the_fermi_level_per_eV_per_atom_of_its_element": {"Ba 5d": 0.19, "Pd 4d": 0.16, "B 2p": 0.3}}, "structure": {"cell": {"a": 5.645, "c": 7.528}, "sites": [["Ba", "1a", 0, 0, 0], ["Ba", "1b", 0, 0, 0.5], ["Pd", "2c", "1/3", "2/3", 0], ["Pd", "6i", 0.5, 0, 0.3058], ["B", "2d", "1/3", "2/3", 0.5]], "relaxed_in": "r²SCAN", "starting_structure": "a calculated one from the Open Quantum Materials Database"}, "ground_state": {"method": "r²SCAN", "program": "our DFT code", "energy_above_hull_meV_per_atom": 12, "magnetic_order": "none"}, "notes_on_the_results": {"notes": ["Within 1.5 eV of the Fermi level the density of states, per eV and atom and averaged over about 0.1 eV, is highest (1.60) at −1.25 eV. Within 1.5 eV of the Fermi level it is lowest (0.19) at +0.15 eV.", "The remaining notes are on the crystal's structure and ground state.", "The crystal lies 12 meV per atom above another structure of this formula, one from the Materials Project in space group Pnma."]}, "run_times": {"this_property": ["Our DFT code, r²SCAN single point with density of states, 2 runs (12 atoms, 245 k-points, 1,764-point k-mesh for the density of states): 16 to 17 s each on 16 vCPUs.", "Of these, the runs added for the analysis of the shells (methods run: r²SCAN) used 4.5 vCPU-minutes.", "Of these, the runs added for the analysis of the Fermi level (methods run: r²SCAN) used 4.3 vCPU-minutes.", "A calculation may also rest on runs that weren't added for it."]}}